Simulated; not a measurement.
{"material": "amorphous B₀.₆Al₀.₄O₁.₅ on Si", "family": "amorphous insulators on silicon, germanium and other cubic channels", "design": {"channel": "Si", "host": "B", "guest": "Al", "share": 0.4, "nitrogen": 0}, "what": "one periodic stack of amorphous B₀.₆Al₀.₄O₁.₅ and Si(001), with two interfaces", "formula": "Al23B35O103Si88", "method": "A stack is periodic, with two abrupt interfaces on Si(001), and has no native oxide, interlayer, hydrogen or fixed charge. The insulator has just enough extra anions to take the electrons of the faces' cut bonds. The insulator was melted and quenched between the faces by the learned potential PET-MAD, with every mass set to 25 u, under restraints that keep the channel whole, its back bonds free of anions, the anions apart and the film unpolarised. Then r²SCAN relaxed it for up to about eight steps at one k-point, with the channel's inner planes held, and lined up the two sides by the potentials at their atoms. The insulator's edges are medians over 6 cells of the glass alone, which PET-MAD quenched and r²SCAN relaxed. They are from PBE0 with 1/ε∞ of exact exchange, in one snapshot of PET-MAD's zero-point and 300 K vibrations. The channel's edges are HSE06's at r²SCAN's lattice, with the valence edge raised as spin–orbit coupling raises r²SCAN's. The code is our DFT code, but for the channel's lattice and spin–orbit shift and the glass's ε∞, which are VASP's.", "check_against_measurements": {"summary": "This method failed its check, against internal photoemission from one group on 12 channels and photoemission from seven groups on silicon. Between channels, a change in the insulator's conduction edge over the channel's valence edge was 0.68 eV off (root mean square), where 0.5 was allowed and predicting no change gives 0.70. A change of insulator was 0.69 eV off for electrons, against 0.64, and 0.87 for holes, against 0.92. Without silica, both were about twice as far off as predicting no change. Against internal photoemission, the conduction edges of insulators other than silica lay 0.5 eV too low on silicon, on average, and 0.5 eV too high on germanium. Barriers for holes were 0.7 eV too high on average, and Al₂O₃'s and HfO₂'s on silicon 0.9 to 2.3 eV too high. Nine of the alloy channels weren't compared, SiGe among them. The channel's gap, which the barrier for electrons subtracts, is unchecked, as are the density, the permittivity and the bonds.", "properties": {}}, "caveats": ["The potential feels no long-range field, and it sets where the ions near the interface end up, and so the interface's dipole. Melting eight pairs again in r²SCAN moved their mean barriers by up to 0.7 eV, and the standard errors leave that out.", "A stack has a gap if r²SCAN gives it over 0.3 eV at its one k-point. The others are averaged in, and the mean is unsound if they are the majority.", "By our own rule, a cell is partly crystallised if its cations' strongest Bragg peak is over half a perfect crystal's. Glassy ones have 0.15 to 0.4 of it, and some lie between.", "The hybrid's gaps of these glasses can miss those of real films by about 2 eV either way. Silica's is 9.9 eV against a measured 8.9 (Afanas'ev and Stesmans, 2000)."], "this_stack": {"electron_barrier_ev": 2.502, "hole_barrier_ev": 5.201, "r2scan_gap_at_one_k_point_ev": 1.267}, "mean_of_all_stacks": {"electron_barrier_ev": 2.439, "hole_barrier_ev": 5.264, "percent_with_a_gap": 90.0}, "partly_crystallised": false, "strongest_bragg_peak_of_the_cations": 0.136, "mean_atom_of_the_channel_faces": {"bonds_to_insulator_anions": 2.0, "bonds_to_insulator_cations": 0.0, "bonds_along_the_face": 0.0, "share_with_under_four_bonds": 0.0}, "largest_force_left_ev_angstrom": 0.609, "quench_ps": 13.8, "structure_from_learned_potential": {"lattice_angstrom": [[10.88, 0.0, 0.0], [0.0, 10.88, 0.0], [0.0, 0.0, 33.863]], "sites_fractional": [["Si", 0.0185, 0.0141, 0.3985], ["Si", 0.2285, 0.2181, 0.4056], ["Si", 0.0278, 0.5236, 0.4026], ["Si", 0.2363, 0.728, 0.4036], ["Si", 0.5146, 0.0157, 0.3956], ["Si", 0.7198, 0.2184, 0.4035], ["Si", 0.5265, 0.529, 0.4007], ["Si", 0.7346, 0.7335, 0.3998], ["Si", 0.1305, 0.3725, 0.3649], ["Si", 0.372, 0.1295, 0.3604], ["Si", 0.1315, 0.8716, 0.362], ["Si", 0.3774, 0.6263, 0.3615], ["Si", 0.6264, 0.374, 0.3639], ["Si", 0.8726, 0.1262, 0.3621], ["Si", 0.6283, 0.8736, 0.3591], ["Si", 0.8805, 0.6238, 0.3624], ["Si", 0.0, 0.2541, 0.3229], ["Si", 0.2518, 0.999, 0.3211], ["Si", 0.001, 0.7513, 0.3217], ["Si", 0.2518, 0.4973, 0.3225], ["Si", 0.4997, 0.2547, 0.3218], ["Si", 0.753, 0.0008, 0.3206], ["Si", 0.4986, 0.7512, 0.3206], ["Si", 0.753, 0.4976, 0.3226], ["Si", 0.125, 0.125, 0.2811], ["Si", 0.375, 0.375, 0.2811], ["Si", 0.125, 0.625, 0.2811], ["Si", 0.375, 0.875, 0.2811], ["Si", 0.625, 0.125, 0.2811], ["Si", 0.875, 0.375, 0.2811], ["Si", 0.625, 0.625, 0.2811], ["Si", 0.875, 0.875, 0.2811], ["Si", 0.0, 0.0, 0.241], ["Si", 0.25, 0.25, 0.241], ["Si", 0.0, 0.5, 0.241], ["Si", 0.25, 0.75, 0.241], ["Si", 0.5, 0.0, 0.241], ["Si", 0.75, 0.25, 0.241], ["Si", 0.5, 0.5, 0.241], ["Si", 0.75, 0.75, 0.241], ["Si", 0.125, 0.375, 0.2008], ["Si", 0.375, 0.125, 0.2008], ["Si", 0.125, 0.875, 0.2008], ["Si", 0.375, 0.625, 0.2008], ["Si", 0.625, 0.375, 0.2008], ["Si", 0.875, 0.125, 0.2008], ["Si", 0.625, 0.875, 0.2008], ["Si", 0.875, 0.625, 0.2008], ["Si", 0.0, 0.25, 0.1606], ["Si", 0.25, 0.0, 0.1606], ["Si", 0.0, 0.75, 0.1606], ["Si", 0.25, 0.5, 0.1606], ["Si", 0.5, 0.25, 0.1606], ["Si", 0.75, 0.0, 0.1606], ["Si", 0.5, 0.75, 0.1606], ["Si", 0.75, 0.5, 0.1606], ["Si", 0.125, 0.125, 0.1205], ["Si", 0.375, 0.375, 0.1205], ["Si", 0.125, 0.625, 0.1205], ["Si", 0.375, 0.875, 0.1205], ["Si", 0.625, 0.125, 0.1205], ["Si", 0.875, 0.375, 0.1205], ["Si", 0.625, 0.625, 0.1205], ["Si", 0.875, 0.875, 0.1205], ["Si", 0.999, 0.9989, 0.078], ["Si", 0.2471, 0.2527, 0.0797], ["Si", 0.0029, 0.4982, 0.0804], ["Si", 0.2519, 0.7523, 0.0781], ["Si", 0.4932, 0.0046, 0.0836], ["Si", 0.7476, 0.2553, 0.0803], ["Si", 0.4997, 0.5058, 0.078], ["Si", 0.7501, 0.752, 0.0797], ["Si", 0.1277, 0.3773, 0.0377], ["Si", 0.3722, 0.124, 0.042], ["Si", 0.1336, 0.8831, 0.0362], ["Si", 0.3782, 0.6305, 0.0348], ["Si", 0.6376, 0.3938, 0.0381], ["Si", 0.8645, 0.1236, 0.04], ["Si", 0.6167, 0.8848, 0.0448], ["Si", 0.8873, 0.633, 0.0411], ["Si", 0.9709, 0.2692, 0.0033], ["Si", 0.2731, 0.995, 0.9934], ["Si", 0.0328, 0.7303, 1.0], ["Si", 0.2354, 0.5192, 0.9946], ["Si", 0.5177, 0.2417, 0.0096], ["Si", 0.7048, 0.0276, 0.0017], ["Si", 0.4832, 0.7929, 0.0], ["Si", 0.7923, 0.5027, 0.9953], ["O", 0.8783, 0.3625, 0.7165], ["O", 0.9308, 0.7596, 0.7481], ["O", 0.8391, 0.878, 0.6769], ["B", 0.8992, 0.608, 0.6644], ["O", 0.1307, 0.6268, 0.4163], ["B", 0.0255, 0.9978, 0.5839], ["O", 0.5715, 0.7841, 0.842], ["O", 0.4578, 0.4735, 0.4394], ["O", 0.3767, 0.8875, 0.9845], ["Al", 0.8902, 0.8648, 0.7836], ["B", 0.7804, 0.7268, 0.5474], ["O", 0.4877, 0.4466, 0.5914], ["O", 0.4218, 0.3204, 0.9828], ["Al", 0.1185, 0.3921, 0.543], ["O", 0.9596, 0.4585, 0.4404], ["Al", 0.8959, 0.2236, 0.7446], ["O", 0.7326, 0.9813, 0.863], ["O", 0.3234, 0.785, 0.5389], ["O", 0.1187, 0.1164, 0.4135], ["O", 0.3772, 0.4307, 0.5026], ["O", 0.9085, 0.3302, 0.4962], ["O", 0.6111, 0.1401, 0.9889], ["O", 0.2605, 0.2727, 0.763], ["B", 0.1897, 0.3754, 0.7536], ["O", 0.3557, 0.8979, 0.6686], ["O", 0.2192, 0.0394, 0.7273], ["O", 0.0283, 0.6816, 0.8207], ["O", 0.4451, 0.3421, 0.9149], ["B", 0.6188, 0.5731, 0.5199], ["Al", 0.253, 0.8843, 0.7067], ["B", 0.368, 0.8101, 0.7786], ["O", 0.0537, 0.5001, 0.5809], ["O", 0.9547, 0.9465, 0.4357], ["B", 0.5733, 0.4026, 0.5665], ["O", 0.6091, 0.4237, 0.7134], ["B", 0.7084, 0.0682, 0.7731], ["Al", 0.0351, 0.0905, 0.8085], ["O", 0.7551, 0.1797, 0.7647], ["O", 0.4456, 0.3701, 0.6643], ["O", 0.0795, 0.458, 0.4991], ["O", 0.1143, 0.1472, 0.8981], ["O", 0.1505, 0.7162, 0.5707], ["B", 0.3551, 0.8834, 0.6296], ["O", 0.7542, 0.1847, 0.5115], ["O", 0.1455, 0.381, 0.7167], ["B", 0.8542, 0.8979, 0.4549], ["O", 0.8084, 0.5653, 0.9488], ["O", 0.2219, 0.2662, 0.5318], ["O", 0.2244, 0.059, 0.9538], ["O", 0.9262, 0.0956, 0.7109], ["O", 0.3577, 0.9122, 0.8014], ["B", 0.2625, 0.763, 0.5738], ["B", 0.729, 0.1965, 0.8836], ["O", 0.0232, 0.4232, 0.6469], ["B", 0.5391, 0.7004, 0.8143], ["Al", 0.4754, 0.3044, 0.616], ["O", 0.3011, 0.7957, 0.7446], ["B", 0.4499, 0.4972, 0.4794], ["Al", 0.2619, 0.9454, 0.841], ["O", 0.6168, 0.1123, 0.4141], ["O", 0.5979, 0.0563, 0.791], ["O", 0.4476, 0.7151, 0.7873], ["O", 0.651, 0.0265, 0.55], ["Al", 0.7901, 0.9965, 0.7048], ["O", 0.6943, 0.6687, 0.5251], ["O", 0.4315, 0.9402, 0.4269], ["O", 0.5681, 0.2671, 0.8127], ["O", 0.1302, 0.6236, 0.9836], ["Al", 0.3355, 0.1346, 0.7458], ["O", 0.604, 0.5925, 0.8097], ["Al", 0.2059, 0.1839, 0.5769], ["Al", 0.8137, 0.0295, 0.5314], ["O", 0.6164, 0.2043, 0.9007], ["B", 0.5709, 0.3176, 0.9137], ["B", 0.5247, 0.3996, 0.6895], ["O", 0.5254, 0.5887, 0.494], ["O", 0.5079, 0.1445, 0.6434], ["O", 0.6316, 0.6307, 0.4133], ["B", 0.3941, 0.8573, 0.4545], ["B", 0.6689, 0.8401, 0.946], ["O", 0.8364, 0.1316, 0.8981], ["B", 0.5413, 0.1111, 0.6854], ["O", 0.7915, 0.8001, 0.4386], ["O", 0.1858, 0.8053, 0.8459], ["O", 0.1431, 0.0447, 0.5848], ["Al", 0.9761, 0.8477, 0.6544], ["O", 0.9176, 0.3646, 0.9026], ["B", 0.938, 0.7138, 0.846], ["B", 0.8398, 0.0399, 0.8672], ["O", 0.6389, 0.4587, 0.5378], ["O", 0.7717, 0.2676, 0.4458], ["O", 0.4556, 0.1388, 0.7124], ["B", 0.6847, 0.3087, 0.8207], ["B", 0.8918, 0.6536, 0.7353], ["O", 0.9676, 0.5974, 0.7018], ["Al", 0.3427, 0.2759, 0.4944], ["Al", 0.9822, 0.2248, 0.9142], ["Al", 0.0115, 0.6658, 0.5858], ["O", 0.4543, 0.8612, 0.4896], ["O", 0.5285, 0.8399, 0.5545], ["O", 0.1736, 0.4684, 0.78], ["O", 0.1901, 0.0921, 0.8212], ["Al", 0.0141, 0.4343, 0.6973], ["O", 0.8406, 0.7856, 0.8288], ["O", 0.0929, 0.8867, 0.6902], ["O", 0.7686, 0.9599, 0.7594], ["O", 0.2945, 0.464, 0.9528], ["O", 0.5934, 0.2743, 0.5749], ["O", 0.0169, 0.9643, 0.7747], ["O", 0.8184, 0.9443, 0.4893], ["Al", 0.8688, 0.7068, 0.9288], ["O", 0.6549, 0.0702, 0.6907], ["O", 0.9991, 0.8982, 0.6069], ["O", 0.8765, 0.3811, 0.9921], ["O", 0.954, 0.7824, 0.9634], ["O", 0.2816, 0.0064, 0.8883], ["O", 0.9405, 0.6892, 0.8845], ["O", 0.3961, 0.9834, 0.6068], ["O", 0.4033, 0.1466, 0.7957], ["B", 0.2162, 0.4754, 0.8191], ["O", 0.7188, 0.945, 0.961], ["Al", 0.5994, 0.1735, 0.5324], ["Al", 0.2721, 0.2311, 0.8156], ["O", 0.5746, 0.7725, 0.9611], ["Al", 0.7089, 0.8246, 0.861], ["O", 0.3026, 0.7755, 0.4448], ["O", 0.009, 0.2179, 0.7795], ["O", 0.7904, 0.5919, 0.7447], ["B", 0.4158, 0.0967, 0.6191], ["O", 0.7489, 0.8467, 0.5597], ["O", 0.3128, 0.7829, 0.6108], ["B", 0.528, 0.1556, 0.801], ["O", 0.2207, 0.5886, 0.8366], ["O", 0.7937, 0.5458, 0.6634], ["O", 0.6523, 0.4029, 0.9244], ["O", 0.7318, 0.7885, 0.9136], ["O", 0.2837, 0.2539, 0.4475], ["O", 0.959, 0.6829, 0.6373], ["O", 0.1063, 0.3058, 0.592], ["B", 0.8106, 0.2618, 0.4837], ["B", 0.3868, 0.3777, 0.9488], ["O", 0.8898, 0.6806, 0.5548], ["O", 0.353, 0.1972, 0.602], ["O", 0.7229, 0.4182, 0.8068], ["Al", 0.761, 0.4783, 0.7109], ["Al", 0.057, 0.0062, 0.7258], ["B", 0.6904, 0.5244, 0.8281], ["B", 0.6355, 0.9001, 0.5547], ["B", 0.0587, 0.41, 0.6103], ["Al", 0.7916, 0.458, 0.905], ["O", 0.4666, 0.1859, 0.5075], ["O", 0.7415, 0.5471, 0.864], ["O", 0.7556, 0.2483, 0.8481], ["O", 0.9394, 0.0522, 0.56], ["B", 0.2053, 0.0713, 0.912], ["O", 0.0032, 0.1989, 0.964], ["B", 0.1504, 0.6934, 0.8346], ["O", 0.2557, 0.3714, 0.8376], ["B", 0.4339, 0.8273, 0.5278], ["B", 0.9836, 0.4178, 0.4777], ["O", 0.936, 0.0291, 0.8432]]}, "structure_after_r2scan": {"lattice_angstrom": [[10.88, 0.0, 0.0], [0.0, 10.88, 0.0], [0.0, 0.0, 33.863]], "sites_fractional": [["Si", 0.0129, 0.0136, 0.3986], ["Si", 0.2236, 0.216, 0.4049], ["Si", 0.0264, 0.5236, 0.4025], ["Si", 0.2337, 0.7272, 0.4031], ["Si", 0.5126, 0.015, 0.3952], ["Si", 0.7158, 0.2173, 0.4017], ["Si", 0.5257, 0.5281, 0.3994], ["Si", 0.732, 0.7324, 0.3994], ["Si", 0.128, 0.3719, 0.3652], ["Si", 0.3692, 0.1284, 0.3606], ["Si", 0.1278, 0.8714, 0.3626], ["Si", 0.3754, 0.6263, 0.3614], ["Si", 0.6244, 0.3734, 0.3629], ["Si", 0.8701, 0.1252, 0.3617], ["Si", 0.6264, 0.8729, 0.3592], ["Si", 0.8788, 0.6238, 0.3626], ["Si", 0.999, 0.253, 0.3226], ["Si", 0.2498, 0.9974, 0.3211], ["Si", 0.0, 0.7504, 0.3216], ["Si", 0.2502, 0.4963, 0.3223], ["Si", 0.4976, 0.2526, 0.3213], ["Si", 0.7512, 0.9992, 0.3203], ["Si", 0.4978, 0.7505, 0.3204], ["Si", 0.7526, 0.4975, 0.3221], ["Si", 0.125, 0.125, 0.2811], ["Si", 0.375, 0.375, 0.2811], ["Si", 0.125, 0.625, 0.2811], ["Si", 0.375, 0.875, 0.2811], ["Si", 0.625, 0.125, 0.2811], ["Si", 0.875, 0.375, 0.2811], ["Si", 0.625, 0.625, 0.2811], ["Si", 0.875, 0.875, 0.2811], ["Si", 0.0, 0.0, 0.241], ["Si", 0.25, 0.25, 0.241], ["Si", 0.0, 0.5, 0.241], ["Si", 0.25, 0.75, 0.241], ["Si", 0.5, 0.0, 0.241], ["Si", 0.75, 0.25, 0.241], ["Si", 0.5, 0.5, 0.241], ["Si", 0.75, 0.75, 0.241], ["Si", 0.125, 0.375, 0.2008], ["Si", 0.375, 0.125, 0.2008], ["Si", 0.125, 0.875, 0.2008], ["Si", 0.375, 0.625, 0.2008], ["Si", 0.625, 0.375, 0.2008], ["Si", 0.875, 0.125, 0.2008], ["Si", 0.625, 0.875, 0.2008], ["Si", 0.875, 0.625, 0.2008], ["Si", 0.0, 0.25, 0.1606], ["Si", 0.25, 0.0, 0.1606], ["Si", 0.0, 0.75, 0.1606], ["Si", 0.25, 0.5, 0.1606], ["Si", 0.5, 0.25, 0.1606], ["Si", 0.75, 0.0, 0.1606], ["Si", 0.5, 0.75, 0.1606], ["Si", 0.75, 0.5, 0.1606], ["Si", 0.125, 0.125, 0.1205], ["Si", 0.375, 0.375, 0.1205], ["Si", 0.125, 0.625, 0.1205], ["Si", 0.375, 0.875, 0.1205], ["Si", 0.625, 0.125, 0.1205], ["Si", 0.875, 0.375, 0.1205], ["Si", 0.625, 0.625, 0.1205], ["Si", 0.875, 0.875, 0.1205], ["Si", 0.9999, 0.9969, 0.0783], ["Si", 0.2487, 0.2506, 0.08], ["Si", 0.004, 0.4965, 0.0804], ["Si", 0.2534, 0.7493, 0.0783], ["Si", 0.4941, 0.0028, 0.0837], ["Si", 0.7492, 0.2522, 0.0805], ["Si", 0.5006, 0.5034, 0.0785], ["Si", 0.7516, 0.7504, 0.0803], ["Si", 0.1293, 0.3745, 0.0379], ["Si", 0.3708, 0.1193, 0.0421], ["Si", 0.1318, 0.877, 0.0367], ["Si", 0.3796, 0.626, 0.0348], ["Si", 0.6348, 0.3871, 0.039], ["Si", 0.8657, 0.1196, 0.0398], ["Si", 0.6179, 0.8811, 0.0455], ["Si", 0.8866, 0.6309, 0.0413], ["Si", 0.973, 0.2672, 0.0044], ["Si", 0.2723, 0.9852, 0.9956], ["Si", 0.0339, 0.7232, 0.9998], ["Si", 0.2369, 0.5139, 0.9951], ["Si", 0.5165, 0.2352, 0.0098], ["Si", 0.7039, 0.0237, 0.0025], ["Si", 0.4843, 0.7891, 0.0012], ["Si", 0.7885, 0.494, 0.9989], ["O", 0.8885, 0.3621, 0.7194], ["O", 0.9455, 0.7592, 0.7563], ["O", 0.8452, 0.8657, 0.6823], ["B", 0.9067, 0.6131, 0.6692], ["O", 0.129, 0.6262, 0.4171], ["B", 0.016, 0.0064, 0.5853], ["O", 0.5751, 0.7494, 0.8426], ["O", 0.4577, 0.4692, 0.4382], ["O", 0.3788, 0.8831, 0.9847], ["Al", 0.9019, 0.8716, 0.7912], ["B", 0.7597, 0.7194, 0.5532], ["O", 0.4707, 0.4383, 0.5886], ["O", 0.4192, 0.3089, 0.9821], ["Al", 0.1218, 0.3959, 0.5442], ["O", 0.9582, 0.4608, 0.4411], ["Al", 0.902, 0.2205, 0.7462], ["O", 0.7152, 0.9641, 0.8587], ["O", 0.3027, 0.8087, 0.5397], ["O", 0.1134, 0.1152, 0.414], ["O", 0.3689, 0.4312, 0.5007], ["O", 0.9012, 0.3298, 0.4956], ["O", 0.6108, 0.1352, 0.9885], ["O", 0.2635, 0.2607, 0.7624], ["B", 0.1989, 0.3672, 0.7525], ["O", 0.3581, 0.869, 0.6703], ["O", 0.2283, 0.0322, 0.7263], ["O", 0.0174, 0.6338, 0.8246], ["O", 0.4377, 0.3243, 0.9139], ["B", 0.6041, 0.5742, 0.5192], ["Al", 0.256, 0.8723, 0.7086], ["B", 0.3676, 0.7941, 0.7824], ["O", 0.0621, 0.5047, 0.5831], ["O", 0.9464, 0.953, 0.4371], ["B", 0.5598, 0.3996, 0.564], ["O", 0.6218, 0.4195, 0.7158], ["B", 0.7137, 0.0601, 0.7729], ["Al", 0.0359, 0.0854, 0.8099], ["O", 0.7586, 0.1735, 0.7646], ["O", 0.4712, 0.3634, 0.6632], ["O", 0.0708, 0.4577, 0.5014], ["O", 0.0948, 0.1082, 0.8987], ["O", 0.1222, 0.7379, 0.5682], ["B", 0.3418, 0.8721, 0.6312], ["O", 0.7473, 0.1835, 0.5091], ["O", 0.1549, 0.3748, 0.7156], ["B", 0.8501, 0.8953, 0.4557], ["O", 0.7995, 0.5552, 0.9513], ["O", 0.2213, 0.2689, 0.5331], ["O", 0.2143, 0.0433, 0.9557], ["O", 0.9336, 0.0928, 0.7123], ["O", 0.3588, 0.8871, 0.8089], ["B", 0.2369, 0.7779, 0.5727], ["B", 0.7616, 0.2233, 0.8841], ["O", 0.0247, 0.4259, 0.6485], ["B", 0.5385, 0.6727, 0.8138], ["Al", 0.4767, 0.2978, 0.6147], ["O", 0.2986, 0.7911, 0.7485], ["B", 0.4427, 0.4966, 0.4774], ["Al", 0.248, 0.9231, 0.843], ["O", 0.6138, 0.112, 0.4144], ["O", 0.5998, 0.0434, 0.7879], ["O", 0.448, 0.6969, 0.787], ["O", 0.6493, 0.024, 0.5491], ["Al", 0.797, 0.9905, 0.7069], ["O", 0.6766, 0.6699, 0.5277], ["O", 0.4309, 0.9427, 0.4278], ["O", 0.576, 0.2496, 0.8122], ["O", 0.1317, 0.6174, 0.9834], ["Al", 0.3435, 0.1286, 0.744], ["O", 0.596, 0.5612, 0.807], ["Al", 0.2039, 0.1852, 0.5774], ["Al", 0.8101, 0.0348, 0.5296], ["O", 0.6333, 0.2275, 0.8952], ["B", 0.5661, 0.3157, 0.9146], ["B", 0.5441, 0.3937, 0.6899], ["O", 0.5137, 0.5914, 0.4927], ["O", 0.5111, 0.132, 0.6425], ["O", 0.6296, 0.6295, 0.4137], ["B", 0.3898, 0.8594, 0.4544], ["B", 0.6703, 0.8356, 0.9473], ["O", 0.8381, 0.1026, 0.8947], ["B", 0.5495, 0.1026, 0.6841], ["O", 0.7883, 0.7989, 0.4386], ["O", 0.1542, 0.7914, 0.8415], ["O", 0.1355, 0.0486, 0.5842], ["Al", 0.978, 0.8474, 0.6565], ["O", 0.8471, 0.311, 0.9036], ["B", 0.927, 0.6785, 0.8481], ["B", 0.8199, 0.0261, 0.8616], ["O", 0.6249, 0.4579, 0.536], ["O", 0.7659, 0.2711, 0.4442], ["O", 0.4645, 0.1323, 0.7114], ["B", 0.6986, 0.2832, 0.8172], ["B", 0.9059, 0.6559, 0.7421], ["O", 0.9789, 0.6006, 0.7059], ["Al", 0.3367, 0.2753, 0.4936], ["Al", 0.9663, 0.1855, 0.916], ["Al", 0.0003, 0.6616, 0.5874], ["O", 0.4446, 0.8655, 0.4907], ["O", 0.5117, 0.8505, 0.5562], ["O", 0.1871, 0.461, 0.7786], ["O", 0.1902, 0.082, 0.8244], ["Al", 0.022, 0.4358, 0.6991], ["O", 0.8445, 0.768, 0.8327], ["O", 0.0975, 0.8806, 0.6916], ["O", 0.7793, 0.955, 0.7608], ["O", 0.2939, 0.4555, 0.953], ["O", 0.5902, 0.2725, 0.5739], ["O", 0.0318, 0.9629, 0.7751], ["O", 0.8168, 0.9327, 0.492], ["Al", 0.8642, 0.6932, 0.9306], ["O", 0.6634, 0.0631, 0.6897], ["O", 0.9865, 0.9179, 0.6119], ["O", 0.878, 0.3777, 0.9919], ["O", 0.9578, 0.7723, 0.9617], ["O", 0.264, 0.9702, 0.8916], ["O", 0.9186, 0.6437, 0.8861], ["O", 0.3762, 0.979, 0.6111], ["O", 0.4058, 0.1328, 0.7948], ["B", 0.2241, 0.4651, 0.8182], ["O", 0.7216, 0.9404, 0.9616], ["Al", 0.5947, 0.1702, 0.5311], ["Al", 0.275, 0.2172, 0.8151], ["O", 0.5757, 0.7684, 0.962], ["Al", 0.7053, 0.8071, 0.8618], ["O", 0.3006, 0.776, 0.4443], ["O", 0.0118, 0.2161, 0.7823], ["O", 0.8066, 0.5903, 0.751], ["B", 0.4094, 0.0904, 0.6213], ["O", 0.7301, 0.8374, 0.5665], ["O", 0.2866, 0.7813, 0.6106], ["B", 0.5314, 0.1412, 0.8001], ["O", 0.2244, 0.5789, 0.8356], ["O", 0.8007, 0.5521, 0.6697], ["O", 0.626, 0.4048, 0.9348], ["O", 0.7326, 0.7818, 0.9145], ["O", 0.2765, 0.2502, 0.4475], ["O", 0.9655, 0.6835, 0.6404], ["O", 0.106, 0.308, 0.5934], ["B", 0.8046, 0.2633, 0.4817], ["B", 0.3831, 0.3658, 0.9484], ["O", 0.8635, 0.6641, 0.5635], ["O", 0.349, 0.1935, 0.6047], ["O", 0.7309, 0.3977, 0.8043], ["Al", 0.7719, 0.4797, 0.7169], ["Al", 0.0646, 0.0017, 0.7265], ["B", 0.6816, 0.4948, 0.8267], ["B", 0.6252, 0.8997, 0.5566], ["B", 0.0619, 0.4125, 0.612], ["Al", 0.7583, 0.4511, 0.9104], ["O", 0.4585, 0.1855, 0.5089], ["O", 0.7148, 0.5115, 0.8649], ["O", 0.7732, 0.2191, 0.8418], ["O", 0.9304, 0.0565, 0.5604], ["B", 0.1907, 0.0402, 0.9146], ["O", 0.0073, 0.2032, 0.9638], ["B", 0.1374, 0.6714, 0.8336], ["O", 0.2583, 0.359, 0.8367], ["B", 0.418, 0.8402, 0.5289], ["B", 0.9782, 0.4185, 0.4782], ["O", 0.913, 0.005, 0.834]]}, "definitions": "The barrier for holes is the channel's valence edge less the insulator's, and that for electrons is the insulator's conduction edge less the channel's. By our own rule, the glass's valence edge passes over one filled level for every 20 anions, which in oxides usually puts it 0.2 to 0.7 eV under the highest, and with nitrogen can put it further. Its conduction edge passes over up to as many empty levels that are spread over fewer than ten atoms.", "run_times": ["r²SCAN and HSE06 on the channel's crystal in our DFT code (8 atoms): 26 s on 16 vCPUs (Intel Xeon).", "melt, quench and vibrations of the glass with PET-MAD, 6 runs (125 atoms): 2,730 to 4,845 s each on 4 vCPUs (AMD EPYC).", "r²SCAN relaxation of the glass in our DFT code, 6 runs (125 atoms): 120 to 436 s each on 16 vCPUs (AMD EPYC, Intel Xeon).", "levels of the glass in our DFT code, once with HSE06 and twice with dielectric-dependent PBE0, 6 runs (125 atoms): 251 to 324 s each on 16 vCPUs (AMD EPYC, Intel Xeon).", "melt and quench of the insulator on the channel with PET-MAD, 10 runs (249 atoms): 759 to 1,491 s each on 16 vCPUs (AMD EPYC, Intel Xeon).", "r²SCAN relaxation of the stack in our DFT code, 10 runs (249 atoms): 103 to 254 s each on 16 vCPUs (AMD EPYC, Intel Xeon)."]}